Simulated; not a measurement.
{"formula": "La2Rh3SnGe4", "space_group": "P-4m2", "property": "plasma frequency and Fermi velocity", "method": {"name": "r²SCAN", "program": "The DFT code and BoltzTraP2 26.3.1", "known_error": "In our tests on 28 metals, its plasma frequencies missed the measured ones by 13% in the median and were mostly too high, most of all in the magnets Fe and FeSn, at 1.7 and 2.6 times the measured."}, "notes": ["BoltzTraP2 interpolated the bands from 252 irreducible k-points. The sums over the Fermi surface are at 300 K, without spin–orbit coupling. The plasma frequency is Drude's, unscreened. All electrons are taken to have one mean free path λ, which isn't calculated. Correlations that make electrons heavier are left out."], "structure": {"cell": {"a": 4.338, "c": 10.489}, "sites": [["La", "2g", 0, 0.5, 0.2656], ["Rh", "1a", 0, 0, 0], ["Rh", "2g", 0, 0.5, 0.6151], ["Sn", "1b", 0.5, 0.5, 0], ["Ge", "1c", 0.5, 0.5, 0.5], ["Ge", "1d", 0, 0, 0.5], ["Ge", "2g", 0, 0.5, 0.8449]], "relaxed_in": "r²SCAN", "starting_structure": "a calculated one from the Alexandria database"}, "values": {"plasma_frequency_eV": 3.95, "rms_fermi_velocity_1e5_m_per_s": 5.37, "resistivity_times_mean_free_path_1e-16_ohm_m2": 17.8, "lowest_plasma_frequency_eV": 1.79, "highest_plasma_frequency_eV": 4.68, "resistivity_times_mean_free_path_along_best_axis_1e-16_ohm_m2": 12.9, "resistivity_times_mean_free_path_along_worst_axis_1e-16_ohm_m2": 75.4}, "ground_state": {"method": "r²SCAN", "program": "dft", "energy_above_hull_meV_per_atom": 81, "magnetic_order": "none"}, "notes_on_the_results": {"notes": ["The plasma frequency is 4.68 eV in the ab plane and 1.79 along c, with a root mean square of 3.95. On their own k-mesh, these sums have 0.41 states per eV and atom at the Fermi level.", "The resistivity times λ is 12.9 × 10⁻¹⁶ Ω m² in the ab plane and 75.4 along c, with a harmonic mean of 17.8."]}, "run_times": {"this_property": ["r²SCAN single point with band energies (10 atoms, 256 k-points, bands at 50 k-points): 29 s on 4 vCPUs (AMD EPYC).", "r²SCAN single point with band energies, 4 runs (10 atoms, 256 k-points): from 16 s (bands at 252 k-points) to 36 s (bands at 320 k-points) on 16 vCPUs, summing to 1.9 min.", "BoltzTraP2, band interpolation and Boltzmann transport, 3 runs (10 atoms, 7 bands): from 4 s (252 irreducible k-points) to 5 s (115 irreducible k-points) on 4 vCPUs (AMD EPYC), summing to 14 s.", "Together these used 32 vCPU-minutes."]}}